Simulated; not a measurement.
{"formula": "HfTiCuZn", "space_group": "F-43m", "property": "orbital make-up of the electronic states", "method": {"name": "r²SCAN, with Löwdin's projections of the states", "program": "our DFT code", "known_error": "In our tests on 61 crystals, our DFT code and VASP agreed within 0.05 eV on a centre and 1 point on a share nine times in ten, but another choice of orbitals often changes a share by 10 to 60% of itself, and typically moves a centre by 0.1 eV, or by 0.3 for an early metal's d and 0.7 for a metal's p."}, "notes": ["Our DFT code projects the states on free atoms' orbitals, made orthogonal by Löwdin's method, and our own script averages over energy, so counts and shares are approximate.", "A shell's centre is the mean energy of the middle 80% of its filled states, over all its element's atoms, and its marks are the means around their 10% and 90% points. Its count includes its share of the bonds, so a formally empty shell has one too.", "In our tests against measurement (in arXiv:1505.05245 and arXiv:2007.11150), r²SCAN put the d states of Zn and Cd 1.6 to 3.2 eV too high.", "Energies are from the Fermi level, and states are counted down to −12 eV, or −17 for Hf 5d, Ti 3d and Zn 3d. A shell may have gaps between its marks, so its centre is a mean and needn't be a level. Weight in a distant band can pull a mark far out, and the centre too.", "Densities of states are of both spins, and are converged to about 5%, except beside narrow peaks and in dips. Those at the Fermi level are averaged over about 0.1 eV, so beside a steep edge they take in its tail.", "The rest of the states lies in shells that aren't named, such as most elements' outer s, or in no orbital, as between the atoms. Most metals' empty p shells aren't projected on, so their neighbours' counts and shares take in part of that weight.", "These states are calculated without spin–orbit coupling, which would split Hf 5d.", "The remaining notes are on the crystal's structure and ground state.", "r²SCAN can give a metal moments that are too large, or that the real one lacks, and can choose the wrong order."], "caution": "The crystal's structure or ground state is in some doubt; see the notes after the results.", "values": {"filled_shells": {"Hf 5d": {"electrons_per_atom": 3.5, "centre_eV": -2.1, "lower_mark_eV": -5.1, "upper_mark_eV": -0.3}, "Ti 3d": {"electrons_per_atom": 3.0, "centre_eV": -1.47, "lower_mark_eV": -4.2, "upper_mark_eV": -0.3}, "Cu 3d": {"electrons_per_atom": 9.6, "centre_eV": -3.33, "lower_mark_eV": -3.8, "upper_mark_eV": -2.4}, "Zn 3d": {"electrons_per_atom": 9.9, "centre_eV": -7.4, "lower_mark_eV": -7.5, "upper_mark_eV": -7.3}}, "states_at_the_fermi_level_per_eV_per_atom": 0.67, "mean_states_per_eV_per_atom_in_ranges_from_the_fermi_level": {"−1.5 to 0 eV": 0.81, "−0.3 to 0 eV": 0.7, "0 to 0.3 eV": 0.55, "0 to 1.5 eV": 0.75}, "shares_at_the_fermi_level_percent": {"Ti 3d": 43, "Hf 5d": 31, "Cu 3d": 5, "Zn 3d": 1, "the rest": 20}, "states_at_the_fermi_level_per_eV_per_atom_of_its_element": {"Hf 5d": 0.85, "Ti 3d": 1.16, "Cu 3d": 0.14, "Zn 3d": 0.014}}, "structure": {"cell": {"a": 6.375}, "sites": [["Hf", "4a", 0, 0, 0], ["Ti", "4b", 0.5, 0.5, 0.5], ["Cu", "4c", 0.25, 0.25, 0.25], ["Zn", "4d", 0.75, 0.75, 0.75]], "relaxed_in": "r²SCAN", "starting_structure": "a calculated one from the Alexandria database"}, "ground_state": {"method": "r²SCAN", "program": "our DFT code", "energy_above_hull_meV_per_atom": 71, "magnetic_order": "antiferromagnetic"}, "notes_on_the_results": {"notes": ["Within 1.5 eV of the Fermi level the density of states, per eV and atom and averaged over about 0.1 eV, is highest (1.22) at the upper end of that range. Within 1.5 eV of the Fermi level it is lowest (0.31) at +0.30 eV.", "The remaining notes are on the crystal's structure and ground state.", "In its magnetic order, a distortion strains the crystal by up to 0.5%, which is averaged out in the structure that is given."]}, "run_times": {"this_property": ["Our DFT code, r²SCAN single point with density of states (8 atoms, 384 k-points, 2,475-point k-mesh for the density of states, spin-polarised): 78 s on 16 vCPUs (Intel Xeon)."]}}